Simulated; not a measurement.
{"formula": "NiRhCu2", "space_group": "C2/m", "property": "optical response and colour of a metal", "method": {"name": "r²SCAN", "program": "dft", "known_error": "In our tests on 21 metals, its reflectance near 633 nm missed the measured one by 4 percentage points in the median, but by 19 to 28 in copper, TiN and AuAl₂, and in an earlier test by 38 in VN."}, "notes": ["The spectrum is that of independent particles, without local fields or spin–orbit coupling. The free electrons' damping isn't calculated, but taken as 0.1 eV. The transitions between bands are smeared by 0.1 eV, and their lifetimes, which would smooth peaks and dips, are left out.", "A reflectance is a flat surface's at normal incidence, and the colour is that of its mirror reflection in daylight. They and ε are means over polarisations. The film is free-standing and has that mean ε, and the sunlight is AM1.5G. The sphere is far smaller than the wavelength, and a value for a range is a mean over photon energy.", "r²SCAN puts the filled d bands of Cu too high, so any transitions from them begin too low, in a true metal by some tenths of an eV. These are the figures of the magnetic order that is given, and can change much with that order. The plasma energy and colour can be far off if the moments are false.", "The lowest plasmon is taken as the first energy at which ε₁ rises through zero with an ε₂ under 2, or under 5 if that zero is sharp."], "caution": "The crystal's structure or ground state is in some doubt; see the notes after the results.", "values": {"unscreened_plasma_energy_of_free_electrons_eV": 5.87, "least_unscreened_plasma_energy_over_polarisations_eV": 4.9, "polarisation_of_plasmon_and_onset": "in the direction in which the crystal conducts best", "lowest_plasmon_eV": null, "interband_onset_eV": null, "reflectance_percent": {"450 nm": 61, "550 nm": 65, "633 nm": 67, "650 nm": 68}, "permittivity_at_633_nm": {"ε1": -12, "ε2": 20}, "interband_ε2": {"0.5 eV": 95, "0.75 eV": 67, "1 eV": 45, "1.25 eV": 35, "1.5 eV": 26, "2 eV": 19, "3 eV": 12, "5 eV": 5.1}, "plasmonic_quality_−ε1/ε2_at_633_nm": 0.59, "colour_CIELAB": {"L*": 84, "a*": 0, "b*": 3, "C*": 3}, "sunlight_absorbed_by_an_opaque_piece_percent": 29, "daylight_through_a_10_nm_film_percent": 22, "width_of_hyperbolic_range_eV": 0.0, "absorption_of_a_small_sphere_in_water_um2_per_um3": {"400 to 700 nm": 16, "700 to 1350 nm": 3.5}, "mean_interband_ε2_from_800_to_2500_nm": 50}, "structure": {"cell": {"a": 8.53, "b": 2.57, "c": 4.415, "beta": 100.8}, "sites": [["Ni", "2a", 0, 0, 0], ["Rh", "2d", 0, 0.5, 0.5], ["Cu", "4i", 0.253, 0, 0.7577]], "relaxed_in": "r²SCAN", "starting_structure": "a calculated one from the Alexandria database"}, "ground_state": {"method": "r²SCAN", "program": "dft", "energy_above_hull_meV_per_atom": 52, "magnetic_order": "ferromagnetic", "kind_of_order_is_decided_in_this_method": false}, "notes_on_the_results": {"notes": ["The free electrons' plasma energy is 5.87 eV (6.6 along b, 6.0 at 3° from c and 4.9 nearly perpendicular to the bc plane). The plasmon is given for light polarised in the direction in which the crystal conducts best. That polarisation's ε₁ first rises through zero at 10.09 eV, but with an ε₂ of 2.1 that is too damped to count as a plasmon. With such a loss a zero counts only if its width is under a fifth of its energy, and this one's width is 5.59 eV. That polarisation has no plasmon up to 24 eV.", "For light polarised in the direction in which the crystal conducts best, the ε₂ of the transitions between bands is already over 1 at 0.3 eV, the lowest energy that is looked at, so no onset is given.", "At 633 nm, depending on the polarisation, the reflectance runs from 65 to 69%, a contrast of 4 points.", "The absorption of a small sphere of it in water has no strong, clear peak between 0.5 and 5 eV, but rises to 91 μm² per μm³ by 5 eV. The sphere's plasmon needs ε₁ near −3.5 and a small ε₂.", "The remaining notes are on the crystal's structure and ground state.", "The magnetic order is undecided, since the lowest states are too close to rank with confidence. DFT often gives a metal weak moments that the real one lacks, so this one's may not be real.", "The ground state leaves out spin–orbit coupling, which is strong on Rh, and can change or remove the moments, and with them the order and any gap."]}, "run_times": {"this_property": ["r²SCAN single point with independent-particle optics (4 atoms, 5,120 k-points, 66 bands, k·p interpolation between the k-points, spin-polarised): 88 s on 16 vCPUs (AMD EPYC)."]}}